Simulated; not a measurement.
{"formula": "VMoAu", "space_group": "C2/m", "property": "electric field gradients and quadrupole couplings", "method": {"name": "r²SCAN", "program": "dft", "known_error": "These runs use the DFT code's usual PAW data, as the ground state did."}, "notes": ["The gradients are for atoms at rest. Vzz is the tensor's principal value of largest size. A coupling is the size of eQVzz/h, for the isotope's tabulated quadrupole moment Q (Stone, IAEA, INDC(NDS)-0833, 2021).", "Spin–orbit coupling is left out, which can move the gradients at and beside Au. In our tests it moved some heavy elements' by next to nothing, and Bi's in Bi₂Se₃ by over half.", "The gradients are those of the magnetic state, whose order, uneven filling of the orbitals or slight distortion can give a site a gradient or an asymmetry that the structure's symmetry forbids. Where it makes a site's atoms differ, the largest is given. An NQR line leaves out the hyperfine field of that order, which would split it.", "The remaining notes are on the crystal's structure and ground state.", "A non-collinear magnetic order, of which none was calculated, may be lower."], "caution": "Some of these results are doubtful; see the notes after them.", "values": {"sites": {"V": {"Vzz_1e21_V_per_m2": -1.48, "asymmetry": 0.85, "isotope": "51V", "quadrupole_coupling_size_MHz": 1.86, "highest_NQR_line_MHz": 0.368}, "Mo": {"Vzz_1e21_V_per_m2": -1.54, "asymmetry": 0.53, "isotope": "95Mo", "quadrupole_coupling_size_MHz": 0.818, "highest_NQR_line_MHz": 0.234}, "Au": {"Vzz_1e21_V_per_m2": -11.6, "asymmetry": 0.87, "Vzz_axis": "along a", "isotope": "197Au", "quadrupole_coupling_size_MHz": 154, "highest_NQR_line_MHz": 86.0}}}, "structure": {"cell": {"a": 4.449, "b": 3.187, "c": 13.39, "beta": 94.81}, "sites": [["V", "4i", 0.189, 0, 0.2592], ["Mo", "4i", 0.2711, 0, 0.5829], ["Au", "4i", 0.2845, 0, 0.906]], "relaxed_in": "r²SCAN", "starting_structure": "a calculated one from the Alexandria database"}, "ground_state": {"method": "r²SCAN", "program": "dft", "energy_above_hull_meV_per_atom": 109, "magnetic_order": "antiferromagnetic"}, "notes_on_the_results": {"notes": ["By Löwdin's projections in the DFT code, Au's d orbitals hold 9.69 electrons, and dxy + dx²−y² − (dxz + dyz)/2 − dz² is +0.01, with z along the axis of Vzz. These counts move charge from anions to cations, so they compare only between sites with like neighbours, and to about 0.03 electron. A positive imbalance makes Vzz more positive, but uneven p orbitals, which aren't counted, often outweigh it.", "The gradient at Au is less sure than the known error says. Those of linear gold(I) were 11 to 38% too small, and those of square-planar gold(III) up to 1.9 mm/s off, most of all where the measured one is near zero.", "At V and Mo, a coarser mesh of k-points may change the gradient by up to a quarter, or by 0.04 × 10²¹ V/m² where it is small.", "Where the asymmetry is near 1, Vzz's sign and axis say little.", "The remaining notes are on the crystal's structure and ground state.", "Only some starts reach its moments, and DFT often gives such a metal moments that the real one lacks, so this one's may not be real."]}, "run_times": {"this_property": ["r²SCAN single point with electric field gradients (12 atoms, 960 k-points, spin-polarised): 74 s on 16 vCPUs (Intel Xeon).", "r²SCAN single point with electric field gradients on a coarser k-mesh as a check (12 atoms, 486 k-points, spin-polarised): 70 s on 16 vCPUs (Intel Xeon).", "r²SCAN single point (12 atoms, 486 k-points, spin-polarised): 54 s on 16 vCPUs (AMD EPYC).", "Together these used 53 vCPU-minutes."]}}